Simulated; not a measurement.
{"formula": "AlCr4S8", "space_group": "F-43m", "property": "phonon spectrum", "method": {"name": "harmonic phonons by finite displacements in r²SCAN", "program": "The DFT code for the forces and phonopy 4.13 for the interpolation, with our own scripts for the force constants and sums", "known_error": "In our tests on crystals that r²SCAN makes magnetic metals, the highest optical frequency at Γ, without any longitudinal shift, was typically 4% from the measured one and at worst 19% (12 crystals), but it gave a stable ferromagnet (hcp Co) a large imaginary mode in two programs."}, "notes": ["The force constants are from frozen waves at 3 distinct wavevectors, on a superlattice that is at least 13 Å across. The softest waves were calculated again with more k-points.", "The electrons are smeared by 0.15 eV, which weakens any anomaly that comes from the Fermi surface.", "The sums over the modes are given whether or not the crystal survives to each temperature, and leave out anharmonicity, thermal expansion, the electrons' part and the spins' part.", "The k-points can move a metal's low modes far: in our tests a denser mesh raised one by half in one metal, and made a large imaginary one real in another.", "An instability that the Fermi surface causes between the calculated wavevectors could be missed, as could a weak one to a uniform strain.", "The Debye temperature is that of a Debye spectrum with the same mean frequency, and can lie far from the usual one, which rests on the sound waves.", "The dispersion's lines are in the reciprocal axes of the conventional cell, and run from Γ up to the wave that doubles the primitive cell. A point with * is interpolated, which is least sure for the lowest branches, and can make a real mode imaginary.", "The remaining notes are on the crystal's structure and ground state.", "Without a U, r²SCAN can turn an insulating sulfide or selenide with moments into a metal, as r²SCAN did GaV₄S₈ in our tests, though most such metals had no gap in HSE06 either.", "r²SCAN can give a metal moments that are too large, or that the real one lacks, and can choose the wrong order."], "caution": "Some of these results are doubtful; see the notes after them.", "structure": {"cell": {"a": 9.875}, "sites": [["Al", "4a", 0, 0, 0], ["Cr", "16e", 0.3823, 0.3823, 0.3823], ["S", "16e", 0.1329, 0.1329, 0.1329], ["S", "16e", 0.6188, 0.6188, 0.6188]], "relaxed_in": "r²SCAN", "starting_structure": "a calculated one from the Alexandria database"}, "values": {"has_imaginary_modes": null, "highest_frequency_cm-1": 441, "optical_frequencies_at_gamma_cm-1": [92, 92, 92, 132, 132, 132, 177, 177, 204, 204, 204, 229, 229, 229, 243, 243, 267, 284, 284, 284, 286, 286, 286, 288, 288, 295, 295, 295, 353, 353, 353, 354, 391, 420, 420, 420], "frequencies_at_zone_boundary_cm-1": {"X": [7, 7, 94, 94, 101, 135, 135, 147, 154, 166, 168, 191, 208, 208, 219, 240, 242, 250, 250, 270, 273, 273, 280, 284, 285, 285, 287, 295, 296, 296, 308, 344, 344, 346, 353, 364, 418, 418, 441], "L": [54, 54, 79, 79, 90, 120, 120, 123, 156, 159, 159, 187, 230, 230, 237, 240, 245, 245, 250, 250, 272, 272, 279, 279, 280, 288, 288, 288, 300, 300, 304, 342, 342, 344, 357, 382, 418, 418, 434]}, "dispersion_cm-1": {"(ζ, 0, 0)": {"ζ = 0": [0, 0, 0, 92, 92, 92, 132, 132, 132, 177, 177, 204, 204, 204, 229, 229, 229, 243, 243, 267, 284, 284, 284, 286, 286, 286, 288, 288, 295, 295, 295, 353, 353, 353, 354, 391, 420, 420, 420], "ζ = 1/2*": [21, 21, 83, 93, 93, 116, 130, 130, 140, 153, 173, 208, 208, 218, 233, 237, 240, 240, 244, 259, 274, 274, 281, 284, 285, 285, 289, 295, 298, 299, 299, 347, 350, 350, 355, 379, 419, 419, 432], "ζ = 1": [7, 7, 94, 94, 101, 135, 135, 147, 154, 166, 168, 191, 208, 208, 219, 240, 242, 250, 250, 270, 273, 273, 280, 284, 285, 285, 287, 295, 296, 296, 308, 344, 344, 346, 353, 364, 418, 418, 441]}, "(ζ, ζ, 0)": {"ζ = 0": [0, 0, 0, 92, 92, 92, 132, 132, 132, 177, 177, 204, 204, 204, 229, 229, 229, 243, 243, 267, 284, 284, 284, 286, 286, 286, 288, 288, 295, 295, 295, 353, 353, 353, 354, 391, 420, 420, 420], "ζ = 1/2*": [55, 55, 65, 75, 111, 122, 127, 132, 143, 154, 159, 201, 216, 223, 233, 237, 245, 248, 250, 254, 271, 272, 278, 281, 286, 286, 289, 292, 297, 298, 307, 342, 344, 349, 356, 377, 419, 419, 435], "ζ = 1": [7, 7, 94, 94, 101, 135, 135, 147, 154, 166, 168, 191, 208, 208, 219, 240, 242, 250, 250, 270, 273, 273, 280, 284, 285, 285, 287, 295, 296, 296, 308, 344, 344, 346, 353, 364, 418, 418, 441]}, "(ζ, ζ, ζ)": {"ζ = 0": [0, 0, 0, 92, 92, 92, 132, 132, 132, 177, 177, 204, 204, 204, 229, 229, 229, 243, 243, 267, 284, 284, 284, 286, 286, 286, 288, 288, 295, 295, 295, 353, 353, 353, 354, 391, 420, 420, 420], "ζ = 1/4*": [32, 32, 66, 87, 87, 118, 128, 130, 130, 163, 163, 204, 219, 219, 233, 236, 236, 247, 247, 247, 277, 277, 282, 282, 283, 286, 289, 289, 299, 299, 302, 348, 348, 349, 357, 384, 419, 419, 428], "ζ = 1/2": [54, 54, 79, 79, 90, 120, 120, 123, 156, 159, 159, 187, 230, 230, 237, 240, 245, 245, 250, 250, 272, 272, 279, 279, 280, 288, 288, 288, 300, 300, 304, 342, 342, 344, 357, 382, 418, 418, 434]}}, "density_of_states": {"bin_width_cm-1": 25, "percent_of_modes": [1, 3, 3, 5, 3, 8, 6, 2, 6, 11, 9, 21, 3, 7, 4, 1, 5, 2]}, "mean_frequency_cm-1": 243, "mean_frequency_by_element_cm-1": {"Al": 314, "Cr": 201, "S": 256}, "debye_temperature_of_the_mean_frequency_K": 467, "widest_gap_cm-1": 32, "branch_groups": [{"branches": 31, "range_cm-1": [0, 309], "kinetic_energy_percent": {"S": 62, "Cr": 33}}, {"branches": 4, "range_cm-1": [341, 357], "kinetic_energy_percent": {"S": 61, "Cr": 38}}, {"branches": 1, "range_cm-1": [363, 391], "kinetic_energy_percent": {"S": 87, "Cr": 12}}, {"branches": 3, "range_cm-1": [418, 441], "kinetic_energy_percent": {"Al": 50, "S": 50}}], "zero_point_energy_meV_per_atom": 45.3, "vibrational_free_energy_meV_per_atom": {"50 K": 45, "100 K": 42, "200 K": 30, "298 K": 7, "600 K": -102, "1000 K": -304}, "vibrational_entropy_J_per_K_mol_atoms": {"50 K": 2.3, "100 K": 7.1, "200 K": 17.6, "298 K": 25.8, "600 K": 42.1, "1000 K": 54.6}, "isochoric_heat_capacity_J_per_K_mol_atoms": {"50 K": 3.9, "100 K": 10.8, "200 K": 19.1, "298 K": 21.9, "600 K": 24.1, "1000 K": 24.6}, "isochoric_specific_heat_at_298_K_J_per_g_K": 0.58, "mean_on_site_force_constant_N_per_m": {"Al": 179, "Cr": 155, "S": 139}, "rms_displacement_along_one_axis_at_298_K_Å": null, "rms_displacement_along_one_axis_at_0_K_Å": null}, "ground_state": {"method": "r²SCAN", "program": "dft", "energy_above_hull_meV_per_atom": 21, "magnetic_order": "ferromagnetic"}, "notes_on_the_results": {"notes": ["The mode of 7 cm⁻¹ at X is within the calculation's noise of zero, and so might be imaginary.", "The zone's boundary is listed only where a wave doubles the cell. The softest mode there has 55% of its kinetic energy on Cr and 42% on S. Cr moves furthest.", "A mode at Γ or on the zone's boundary is too soft, beside the calculation's noise, to be sure of its frequency or that it's real, so the displacements are unsettled and may be far off, and the sums at 50 to 200 K are less sure than the rest.", "The forces are those of its calculated ferromagnetic order at 0 K.", "The remaining notes are on the crystal's structure and ground state.", "The ground state's Fermi level lies less than 0.1 eV below a gap of about 1.1 eV, with 1 hole between them for every 13 atoms."]}, "run_times": {"this_property": ["r²SCAN single point (13 atoms, 6×6×6 k-mesh, spin-polarised): 22 s on 4 vCPUs (AMD EPYC).", "r²SCAN single point, 31 runs (spin-polarised): from 16 s (13 atoms, 8×8×8 k-mesh) to 3.2 min (26 atoms, 256 k-points) on 16 vCPUs (AMD EPYC), summing to 42 min.", "phonopy, phonon spectrum and thermal properties from given force constants (13 atoms): 2 s on 4 vCPUs (AMD EPYC).", "phonopy, phonon density of states from given force constants (13 atoms): 2 s on 4 vCPUs (AMD EPYC).", "phonopy, phonon dispersion from given force constants (13 atoms): 1 s on 4 vCPUs (AMD EPYC).", "Together these used 11 vCPU-hours."]}}